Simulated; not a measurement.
{"formula": "Ca7Mg2N6", "space_group": "C2/m", "property": "large polarons", "method": {"name": "r²SCAN, by Fröhlich's model and Feynman's solution of it, from the band masses, the Born charges and the vibrations at Γ", "program": "dft", "known_error": "In our tests on six simple semiconductors and halides, the electrons' coupling lay within 20% of the value that follows from measurements in five (listed by Devreese, arXiv:cond-mat/0004497) and was half of it in CuCl (whose measured phonon we took from memory), and holes, edges of d or f bands and compounds of Pb, Bi or Po weren't tested."}, "notes": ["Masses are in electron masses, at the polar phonons' energy from each band edge, and α is the Fröhlich coupling. The model leaves out short-range forces, which can trap a carrier whatever its α.", "Here k is in the reciprocal vectors of the cell that is given.", "The remaining notes are on the crystal's structure and ground state.", "The gap in r²SCAN is typically 20 to 30% too narrow, by our tests."], "structure": {"cell": {"a": 6.076, "b": 12.546, "c": 6.393, "beta": 94.23}, "sites": [["Ca", "2a", 0, 0, 0], ["Ca", "4h", 0, 0.123, 0.5], ["Ca", "8j", 0.1515, 0.328, 0.8261], ["Mg", "4i", 0.3786, 0, 0.6721], ["N", "4i", 0.2568, 0, 0.3416], ["N", "8j", 0.2412, 0.3554, 0.1966]], "relaxed_in": "r²SCAN", "starting_structure": "a calculated one from the Alexandria database"}, "values": {"electron_frohlich_coupling": 1.23, "electron_polaron_binding_meV": 61, "electron_polaron_mass_m_e": 0.39, "hole_frohlich_coupling": null, "hole_polaron_binding_meV": null, "hole_polaron_mass_m_e": null, "mean_longitudinal_polar_phonon_meV": 49}, "ground_state": {"method": "r²SCAN", "program": "dft", "energy_above_hull_meV_per_atom": 81, "magnetic_order": "none"}, "notes_on_the_results": {"notes": ["ε∞ is 5.68 and ε₀ is 20.2, and 1/ε∞ − 1/ε₀, as a mean over directions, is 0.126. The longitudinal polar modes that screen most lie between 12 and 70 meV. One mean stands for them only roughly.", "Electrons, at Γ: the conductivity mass is 0.31, and α uses ⟨√m⟩² = 0.31. Summed over the polar modes, α is 1.23, and with a mean phonon of 49 meV the length √(ħ/2mω) is 15.8 Å. The polaron is bound by 61.2 meV, and its mass is 0.39.", "Holes, at the zone-boundary point k = (0, 1, 0.5): the conductivity mass is 2.1, and α uses ⟨√m⟩² = 2.2. Summed over the polar modes, α is 3.26, and with a mean phonon of 49 meV the length √(ħ/2mω) is 6.0 Å. The polaron is bound by 166 meV, and its mass is 4.6. So heavy a carrier, with so short a length, may really be a small polaron, which this model doesn't describe. None of these numbers for the holes counts as a value, since in r²SCAN another valley at Γ, or a flat stretch of the band, lies within 0.05 eV of their edge, and the model leaves that out."]}, "run_times": {"this_property": ["r²SCAN DFPT Γ-point phonons, permittivity and Born charges with their ground state (15 atoms, 81 k-points, further k-points of its own for the field's response): 3.3 min on 16 vCPUs (Intel Xeon).", "r²SCAN single point with band energies, 2 runs (15 atoms, 36 k-points, bands at 105 k-points): 16 to 21 s each on 16 vCPUs (Intel Xeon).", "r²SCAN single point with band energies, 3 runs (15 atoms, 36 k-points): from 20 s (bands at 26 k-points) to 28 s (bands at 43 k-points) on 4 vCPUs (Intel Xeon), summing to 73 s.", "Together these used 68 vCPU-minutes."]}}